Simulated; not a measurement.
{"formula": "K3Cu3P2", "space_group": "R-3m", "property": "Seebeck coefficient against doping and temperature", "of": {"carriers": "electrons"}, "method": {"name": "Boltzmann equation at a constant relaxation time, on r²SCAN's bands with spin–orbit coupling", "program": "The DFT code and BoltzTraP2 26.3.1", "known_error": "In our only tests with gaps over 1 eV in r²SCAN, on three oxides and TiCoSb, whose gaps reach 2.2 eV, it fell short of all 14 measured coefficients, typically by a third."}, "notes": ["BoltzTraP2 interpolated the bands from 234 k-points that symmetry leaves distinct, and misses further points near the edges by about 1 meV.", "Each mass is that of one parabolic band with as many electrons and the same conductivity or Seebeck coefficient.", "The values without an axis are for grains of all orientations side by side.", "While one sign of carrier conducts, the coefficient depends on how the relaxation time changes with energy, and not on its length. The second set of values has scattering in proportion to the density of states, which in doped crystals missed measurements by more, nearly always falling short, and sometimes had the wrong sign.", "Doping only moves the Fermi level in the static crystal's bands, which is crude at 10²¹ per cm³. Phonon drag and polarons are left out, and whether the crystal can be so doped or so heated isn't calculated.", "The remaining notes are on the crystal's structure and ground state.", "The gap in r²SCAN is typically 20 to 30% too narrow, by our tests."], "structure": {"cell": {"a": 5.674, "c": 19.913}, "sites": [["K", "3a", 0, 0, 0], ["K", "6c", 0, 0, 0.4084], ["Cu", "9d", 0.5, 0, 0.5], ["P", "6c", 0, 0, 0.243]], "relaxed_in": "r²SCAN", "starting_structure": "a measured one from the Crystallography Open Database"}, "values": {"net_doping_per_cm3": [1e+18, 1e+19, 1e+20, 1e+21], "seebeck_coefficient_microvolt_per_K": {"300 K": [-516, -320, -144, -48], "600 K": [-619, -422, -233, -90], "900 K": [-680, -483, -289, -122]}, "seebeck_coefficient_with_scattering_by_density_of_states_microvolt_per_K": {"300 K": [-459, -265, -96, -14], "600 K": [-551, -354, -167, -41], "900 K": [-608, -410, -218, -69]}, "seebeck_coefficient_by_axis_microvolt_per_K": {"a": {"300 K": [-516, -321, -145, -49], "600 K": [-620, -423, -234, -91], "900 K": [-682, -485, -291, -125]}, "c": {"300 K": [-514, -318, -142, -46], "600 K": [-614, -417, -228, -85], "900 K": [-672, -475, -282, -113]}}, "conductivity_over_relaxation_time_1e18_per_ohm_m_s": {"300 K": [0.062, 0.62, 6.1, 52], "600 K": [0.058, 0.58, 5.7, 50], "900 K": [0.054, 0.54, 5.3, 47]}, "conductivity_over_relaxation_time_by_axis_1e18_per_ohm_m_s": {"a": {"300 K": [0.073, 0.73, 7.2, 62], "600 K": [0.069, 0.69, 6.8, 60], "900 K": [0.065, 0.65, 6.4, 57]}, "c": {"300 K": [0.04, 0.4, 3.8, 30], "600 K": [0.036, 0.36, 3.5, 29], "900 K": [0.033, 0.33, 3.2, 27]}}, "undoped_seebeck_coefficient_microvolt_per_K": {"900 K": -604}, "undoped_seebeck_coefficient_with_scattering_by_density_of_states_microvolt_per_K": {"900 K": -794}, "undoped_seebeck_coefficient_by_axis_microvolt_per_K": {"a": {"900 K": -619}, "c": {"900 K": -548}}, "undoped_conductivity_over_relaxation_time_1e18_per_ohm_m_s": {"900 K": 0.0026}, "undoped_conductivity_over_relaxation_time_by_axis_1e18_per_ohm_m_s": {"a": {"900 K": 0.0031}, "c": {"900 K": 0.0016}}, "undoped_carriers_of_each_sign_per_cm3": {"900 K": 4e+16}, "fermi_level_above_the_conduction_band_bottom_eV": {"300 K": [-0.09, -0.03, 0.06, 0.25], "600 K": [-0.24, -0.12, 0.02, 0.23], "900 K": [-0.41, -0.23, -0.04, 0.21]}, "conductivity_mass_in_electron_masses": {"300 K": [0.45, 0.45, 0.47, 0.55], "600 K": [0.48, 0.48, 0.49, 0.57], "900 K": [0.52, 0.52, 0.53, 0.6]}, "seebeck_mass_in_electron_masses": {"300 K": [1.2, 1.2, 1.2, 1.6], "600 K": [1.3, 1.3, 1.4, 1.6], "900 K": [1.4, 1.4, 1.4, 1.5]}, "highest_power_factor_over_relaxation_time_1e10_W_per_m_K2_s": {"300 K": 13, "600 K": 42, "900 K": 72}, "doping_at_that_power_factor_per_cm3": {"300 K": 3e+20, "600 K": 6e+20, "900 K": 7e+20}, "seebeck_coefficient_at_that_power_factor_microvolt_per_K": {"300 K": -93, "600 K": -117, "900 K": -144}, "with_a_coefficient_of_at_least_100_microvolt_per_K": {"highest_power_factor_over_relaxation_time_1e10_W_per_m_K2_s": {"300 K": 13}, "doping_at_that_power_factor_per_cm3": {"300 K": 2e+20}, "seebeck_coefficient_at_that_power_factor_microvolt_per_K": {"300 K": -104}}, "gap_of_these_bands_eV": 1.44}, "ground_state": {"method": "r²SCAN", "program": "dft", "energy_above_hull_meV_per_atom": 0, "magnetic_order": "none"}, "notes_on_the_results": {"notes": ["The bands have a gap of 1.44 eV, against a gap of 1.45 eV without spin–orbit coupling.", "Within 0.3 eV of their bottom, the conduction bands have minima at the zone-boundary point k = (0, 0.5, 1) (3 valleys) and at the zone-boundary point k = (0, 0, 1.5) (one valley, 0.11 eV higher). Here k is in the reciprocal axes of the conventional cell. Valleys with a barrier of under 15 meV between them count as one.", "The undoped values hang on the gap, and the coefficient above all on the assumption that electrons and holes have the same relaxation time. At 900 K they hold only for a perfect crystal, since a real one's defects can outnumber so few carriers. At 300 and 600 K the gap is too wide for the sums to give them.", "The highest power factor is sought among the dopings of 10¹⁷ to 10²¹ per cm³ that give the coefficient the carriers' own sign, and leave the Fermi level within 0.5 eV of the gap. At 300 K its coefficient is under 100 μV/K in size, so the carriers' own conduction of heat would leave a poor thermoelectric."]}, "run_times": {"this_property": ["r²SCAN+SOC single point with band energies, 3 runs (8 atoms, 4×4×4 k-mesh): from 10 s (bands at 32 k-points) to 31 s (bands at 132 k-points) on 16 vCPUs (Intel Xeon), summing to 69 s.", "BoltzTraP2, band interpolation and Boltzmann transport (8 atoms, 8 bands, 234 irreducible k-points): 4 s on 4 vCPUs (AMD EPYC).", "BoltzTraP2, band interpolation and search for valleys (8 atoms, 8 bands, 234 irreducible k-points): 2 s on 4 vCPUs (AMD EPYC).", "Together these used 19 vCPU-minutes."]}}